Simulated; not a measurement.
{"formula": "HfZrMo", "space_group": "I4mm", "property": "orbital make-up of the electronic states", "method": {"name": "r²SCAN, with Löwdin's projections of the states", "program": "our DFT code", "known_error": "In our tests on 61 crystals, our DFT code and VASP agreed within 0.05 eV on a centre and 1 point on a share nine times in ten, but another choice of orbitals often changes a share by 10 to 60% of itself, and typically moves a centre by 0.1 eV, or by 0.3 for an early metal's d and 0.7 for a metal's p."}, "notes": ["Our DFT code projects the states on free atoms' orbitals, made orthogonal by Löwdin's method, and our own script averages over energy, so counts and shares are approximate.", "A shell's centre is the mean energy of the middle 80% of its filled states, over all its element's atoms, and its marks are the means around their 10% and 90% points. Its count includes its share of the bonds, so a formally empty shell has one too.", "Energies are from the Fermi level, and states are counted down to −17 eV. A shell may have gaps between its marks, so its centre is a mean and needn't be a level. Weight in a distant band can pull a mark far out, and the centre too.", "Densities of states are of both spins, and are converged to about 5%, except beside narrow peaks and in dips. Those at the Fermi level are averaged over about 0.1 eV, so beside a steep edge they take in its tail.", "The rest of the states lies in shells that aren't named, such as most elements' outer s, or in no orbital, as between the atoms. Most metals' empty p shells aren't projected on, so their neighbours' counts and shares take in part of that weight.", "These states are calculated without spin–orbit coupling, which would split Hf 5d."], "caution": "The crystal's structure or ground state is in some doubt; see the notes after the results.", "structure": {"cell": {"a": 3.38, "c": 10.591}, "sites": [["Hf", "2a", 0, 0, 0], ["Zr", "2a", 0, 0, 0.2933], ["Mo", "2a", 0, 0, 0.644]], "relaxed_in": "r²SCAN", "starting_structure": "a calculated one from the Alexandria database"}, "values": {"filled_shells": {"Hf 5d": {"electrons_per_atom": 2.9, "centre_eV": -1.64, "lower_mark_eV": -3.2, "upper_mark_eV": -0.3}, "Zr 4d": {"electrons_per_atom": 3.0, "centre_eV": -1.6, "lower_mark_eV": -3.2, "upper_mark_eV": -0.3}, "Mo 4d": {"electrons_per_atom": 5.4, "centre_eV": -1.57, "lower_mark_eV": -3.1, "upper_mark_eV": -0.4}}, "states_at_the_fermi_level_per_eV_per_atom": 1.08, "mean_states_per_eV_per_atom_in_ranges_from_the_fermi_level": {"−1.5 to 0 eV": 1.47, "−0.3 to 0 eV": 1.13, "0 to 0.3 eV": 1.2, "0 to 1.5 eV": 0.73}, "shares_at_the_fermi_level_percent": {"Mo 4d": 35, "Zr 4d": 28, "Hf 5d": 25, "the rest": 13}, "states_at_the_fermi_level_per_eV_per_atom_of_its_element": {"Hf 5d": 0.81, "Zr 4d": 0.9, "Mo 4d": 1.12}}, "ground_state": {"method": "r²SCAN", "program": "our DFT code", "energy_above_hull_meV_per_atom": 119, "magnetic_order": "ferromagnetic", "kind_of_order_is_decided_in_this_method": false}, "notes_on_the_results": {"notes": ["Within 1.5 eV of the Fermi level the density of states, per eV and atom and averaged over about 0.1 eV, is highest (2.20) at −1.40 eV. It stays above half of that from −1.63 to −0.08 eV, which reaches beyond those 1.5 eV. Within 1.5 eV of the Fermi level it is lowest (0.37) at +1.25 eV.", "The remaining notes are on the crystal's structure and ground state.", "The magnetic order is undecided, since the lowest states are too close to rank with confidence. DFT often gives a metal weak moments that the real one lacks, so this one's may not be real."]}, "run_times": {"this_property": ["Our DFT code, r²SCAN single point with density of states, 2 runs (3 atoms, 11×11×11 k-mesh, 20×20×20 k-mesh for the density of states, spin-polarised): 41 to 62 s each on 16 vCPUs (Intel Xeon)."]}}